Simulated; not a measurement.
{"formula": "RbLaSe2", "space_group": "P6_3/mmc", "property": "refractive index and optical absorption", "method": {"name": "r²SCAN+rVV10 by independent particles, moved to HSE06's gap, without excitons, local fields, phonons or spin–orbit coupling", "program": "dft", "known_error": "In our tests on 54 crystals with direct gaps over 1.2 eV, it missed the refractive index measured below the gap by 3% on average, while Abbe numbers were about a quarter too high, and absorption near the edge was often only half the measured."}, "notes": ["r²SCAN+rVV10 misplaces the f levels of La, so the transitions from or to them are unreliable.", "The onsets share the error of HSE06's gap. In our tests on 150 semiconductors to which it gave 1 to 4 eV, HSE06 missed the measured gap by 0.3 eV on average, and was up to about 1 eV too narrow in ionic ones.", "The remaining notes are on the crystal's structure and ground state.", "The gap in r²SCAN+rVV10 is typically 20 to 30% too narrow, by our tests."], "caution": "Some of these results are doubtful; see the notes after them.", "structure": {"cell": {"a": 4.43, "c": 15.832}, "sites": [["Rb", "2c", "1/3", "2/3", 0.25], ["La", "2a", 0, 0, 0], ["Se", "4f", "1/3", "2/3", 0.6023]], "relaxed_in": "r²SCAN+rVV10", "starting_structure": "a calculated one from the Alexandria database"}, "values": {"refractive_index_at_long_wavelengths": 2.22, "electronic_permittivity": 4.94, "refractive_index_at_589_nm": 2.36, "refractive_index_at_589_nm_by_polarisation": {"across c": 2.41, "along c": 2.26}, "birefringence_at_long_wavelengths": 0.11, "birefringence_at_589_nm": 0.144, "abbe_number": 11, "onset_of_direct_absorption_at_1_per_μm_eV": 3.39, "onset_above_band_gap_eV": 0.33, "onset_of_direct_absorption_at_10_per_μm_eV": 3.49, "direct_absorption_at_589_nm_per_μm": 0, "efficiency_of_an_ideal_solar_cell_0.5_μm_thick_by_direct_absorption_percent": 1.6}, "ground_state": {"method": "r²SCAN+rVV10", "program": "dft", "energy_above_hull_meV_per_atom": 0, "magnetic_order": "none"}, "notes_on_the_results": {"notes": ["Every transition is moved up by 0.49 eV, which makes the least direct gap 3.39 eV, as in HSE06. The band gap in HSE06 is 3.05 eV, and without phonons nothing is absorbed between the two.", "The transition across r²SCAN+rVV10's least direct gap, at M, is allowed: its Kane energy 2|p|²/m is 2.36 eV, as a mean over polarisations (2.2 across c and 2.7 along c). That is summed over the 2 transitions within about 0.03 eV of the lowest.", "Up to 10 eV, the mean ε₂, smoothed by 0.1 eV, has peaks of 5.8 at 4.0 eV, 6.8 at 4.7 eV and 8.3 at 6.9 eV.", "Sunlight (AM1.5G) offers 1.6 mA/cm² above the band gap of 3.05 eV, of which a film 500 nm thick on a mirror, with no reflection at its front, absorbs 0.6 by direct transitions. With only the radiative loss of a perfect absorber with that gap, a film's efficiency would be 1.6%. With so indirect a gap a real film also absorbs with a phonon's help, as silicon does, and could be far more efficient.", "Spin–orbit coupling, which is left out, narrows the least direct gap by 0.15 eV, and may move the onsets by as much."]}, "run_times": {"this_property": ["HSE06 single point with band energies (8 atoms, 50 k-points, bands at 5 k-points): 18 s on 16 vCPUs (Intel Xeon).", "r²SCAN+rVV10 single point with independent-particle optics (8 atoms, 98 k-points, 123 bands, k·p interpolation between the k-points): 55 s on 4 vCPUs (Intel Xeon).", "r²SCAN+rVV10 single point with independent-particle optics (8 atoms, 98 k-points, 1 k-point for the optics, 44 empty bands): 23 s on 4 vCPUs (Intel Xeon).", "Together these used 10 vCPU-minutes."]}}